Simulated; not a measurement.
{"material": "amorphous SiO₂/largely crystalline HfO₂ with an oxide layer of Nb, at 3.6×10¹⁴ cations/cm²", "family": "thinner and thicker dipole layers between amorphous silica and largely crystalline hafnia", "design": {"dopant": "Nb", "codopant": null, "share": 50, "cations": 4}, "added_cations_1e14_per_cm2": {"Nb": 3.63}, "method": "Learned potentials made this structure. NEP89 quenched the two films, and PET-MAD relaxed them, and then, with every mass set to 25 u, melted the middle of the stack at 5000 K, held it at 3200 K for 4.5 ps, cooled it to 1400 K in 9 ps and then to 100 K, and relaxed it. r²SCAN at 500 eV (PAW, Γ point, dipole correction) then relaxed it for up to 12 steps, towards 0.12 eV/Å. Atoms tagged 0 stayed where the potentials put them, and those tagged 2 moved as one body. The undoped stacks' and crystalline oxides' values were calculated beforehand in the DFT code, with the same PAW files. A threshold shift is the vacuum step of a blank, which is the same stack with a layer of HfO₂, less this stack's. The blank's layer has as many cations as this one. What HSE06 adds to the blank is taken from a blank with eight. No cell was tested for whether bonds still join the silica to the hafnia.", "check_against_measurements": "At this dose the method failed its check. With La, Al and Y, mean shifts from the blank were 0.165 V off, where predicting no shift gives 0.166, though the three came out in the measured order. From the stack with no layer, which wasn't the check's zero, they were 0.05 V off. The measured values were interpolated or scaled from other doses, and the other elements and quantities are unchecked at this one. No measured shift was compared for Nb.", "limits": "There is no silicon channel, gate metal or fixed charge, and the layer was put at the interface by hand. The potentials have no explicit long-range electrostatics. PET-MAD's energies favour large dipoles more than r²SCAN's do, so it probably exaggerates differences between layers. The slab's free faces can set its gap. The melt's height is fixed by an assumed volume for each oxide, which the added thickness mostly repeats.", "note": "This is one small glass. Its step scatters from glass to glass by 0.6 to 1.2 V, depending on the layer, so only the mean of many is a prediction. A state's shares are as the DFT code divides it among the atoms, and another division would give other shares.", "zero_of_the_shifts": "The blank only adds HfO₂ to HfO₂, which should shift nothing, yet its vacuum step lies 0.21 ± 0.05 V from that of the stack with no layer, for an unknown cause. So the zero of these shifts is unsure by about that much, and those from the blank were mostly more negative than the measured ones.", "threshold_shift_of_all_cells_V": {"mean": -0.245, "standard_error": 0.067, "cells": 128, "mean_from_the_stack_with_no_layer": -0.032}, "r2SCAN": {"vacuum_step_hafnia_less_silica_eV": -1.268, "slab_gap_eV": 3.589, "highest_filled_state_shares": {"O": 0.95, "Si": 0.0, "Hf": 0.05, "Nb": 0.0}, "lowest_empty_state_shares": {"O": 0.32, "Si": 0.01, "Hf": 0.05, "Nb": 0.62}, "threshold_shift_V": -0.617, "largest_force_left_eV_per_angstrom": 0.103, "dopants": {"Nb": {"effective_coordination_number": 4.91, "oxygen_bond_angstrom": 1.95, "share_of_its_oxygens_on_Si": 0.35, "share_of_its_oxygens_on_Hf": 0.7}}, "Si_O_Si_bridges": 43, "oxygens_on_one_Si": 10, "O_O_bonds": 0}, "structure_from_the_learned_potentials": {"cell_angstrom": [10.5, 10.5, 29.0], "elements": "O O Si O Si Si Si O O O O Si O O O O O O O Si O Si O Si O Si Si O O Si O Si O O O O O Si O O Si O Si Si O O Si O O O O Si Si O O O Si O Si O O O O O O O O Si O Si Si O Hf O O Hf O Hf O O Hf O Hf O O O O O Hf Hf O O Hf O O O O Hf O O Hf O O O O O O O Hf Hf O O O O Hf O Hf O Hf Hf O O Hf Hf Hf O O Hf O O Hf O Hf O O O O Hf O Hf O O O O O O O O O Nb O O O O Nb O Nb Nb", "tags": "01110001101101101001010101101101101111000100010111111011000110001001110122111111122221211221121121211211112212212122222112221121222221112211212111111111111111", "positions_angstrom": [[1.367, 3.552, 9.323], [1.279, 5.245, 11.07], [6.961, 4.733, 9.774], [4.382, 1.755, 12.005], [2.68, 0.043, 7.528], [1.785, 3.06, 7.827], [7.221, 2.867, 6.212], [2.342, 0.008, 11.301], [1.241, 7.847, 11.682], [1.906, 1.447, 7.76], [6.95, 7.791, 10.961], [5.864, 1.145, 12.376], [5.672, 4.278, 8.915], [1.995, 10.239, 16.173], [3.373, 8.869, 13.672], [3.459, 10.0, 8.874], [0.901, 3.426, 17.65], [0.466, 3.497, 6.902], [2.461, 7.602, 8.854], [10.214, 3.386, 16.538], [6.526, 1.433, 5.811], [0.745, 5.686, 15.093], [8.234, 2.994, 7.564], [7.122, 9.402, 10.857], [9.153, 5.465, 6.834], [3.904, 7.805, 12.549], [6.637, 6.663, 12.095], [6.089, 9.77, 7.045], [7.117, 2.213, 12.227], [9.262, 0.195, 12.323], [8.081, 5.749, 9.152], [1.111, 9.399, 11.173], [9.859, 3.509, 11.421], [5.876, 3.805, 6.425], [7.93, 8.669, 14.976], [8.294, 6.547, 16.267], [6.402, 5.357, 11.174], [0.915, 3.678, 10.886], [10.291, 7.312, 8.147], [7.688, 7.738, 7.622], [4.943, 3.433, 7.736], [10.252, 6.122, 18.169], [8.811, 6.591, 7.955], [9.366, 3.856, 6.682], [3.839, 0.305, 6.38], [3.88, 8.343, 11.013], [5.399, 0.698, 6.777], [1.853, 2.617, 11.714], [3.112, 6.41, 12.616], [8.989, 0.946, 13.721], [0.799, 5.736, 13.488], [1.553, 6.331, 12.207], [8.449, 2.627, 11.262], [5.242, 8.067, 8.835], [7.71, 3.351, 10.074], [10.334, 2.033, 15.663], [3.756, 8.474, 9.406], [8.5, 3.417, 5.292], [6.584, 8.789, 8.212], [0.315, 7.247, 15.384], [10.107, 4.581, 15.453], [1.533, 9.385, 7.232], [3.312, 3.668, 7.525], [7.314, 9.8, 9.261], [7.466, 6.274, 13.435], [0.505, 9.265, 9.624], [5.182, 1.82, 7.967], [9.477, 0.756, 15.254], [9.128, 1.176, 11.042], [2.795, 1.364, 12.125], [1.046, 8.33, 8.41], [0.197, 10.03, 12.337], [8.44, 9.716, 22.173], [4.942, 0.651, 23.7], [2.647, 1.092, 13.754], [1.596, 0.213, 18.353], [1.257, 9.392, 19.893], [4.992, 5.492, 18.34], [8.321, 9.563, 19.954], [5.061, 9.478, 20.021], [10.25, 2.836, 19.465], [10.188, 5.584, 21.892], [1.436, 4.465, 22.177], [3.19, 0.328, 21.889], [3.188, 5.575, 21.882], [8.42, 6.944, 19.805], [10.19, 0.333, 21.881], [4.97, 4.235, 20.081], [1.759, 5.389, 18.123], [6.69, 7.051, 23.274], [1.438, 0.65, 23.702], [3.351, 6.697, 17.986], [4.876, 0.279, 18.429], [1.435, 3.092, 23.652], [3.419, 4.155, 18.116], [10.123, 0.935, 18.162], [4.935, 3.093, 23.655], [8.277, 5.466, 18.284], [3.188, 3.049, 21.695], [6.638, 6.74, 18.069], [6.66, 2.888, 19.614], [8.437, 5.904, 23.708], [3.258, 9.437, 18.252], [1.403, 4.192, 19.995], [1.55, 6.853, 19.734], [1.414, 1.643, 19.82], [10.188, 8.306, 21.695], [6.689, 8.305, 21.691], [6.679, 8.098, 19.546], [10.19, 7.054, 23.28], [4.939, 5.902, 23.697], [4.988, 6.919, 19.897], [10.19, 3.057, 21.694], [8.453, 1.685, 19.832], [3.19, 7.048, 23.27], [3.189, 8.301, 21.686], [10.191, 1.8, 23.275], [6.691, 0.332, 21.884], [6.69, 1.798, 23.279], [3.168, 2.84, 19.593], [5.609, 5.548, 15.947], [8.44, 0.65, 23.701], [1.439, 9.715, 22.173], [3.19, 1.798, 23.28], [10.27, 7.771, 19.595], [4.913, 1.716, 19.872], [8.439, 8.345, 23.647], [3.258, 7.974, 19.587], [4.938, 8.343, 23.644], [8.441, 3.092, 23.649], [4.939, 4.46, 22.176], [6.69, 5.58, 21.885], [8.44, 4.467, 22.179], [3.188, 1.423, 18.087], [6.709, 9.492, 17.846], [8.507, 4.229, 20.014], [1.441, 8.344, 23.646], [4.94, 9.714, 22.173], [6.6, 4.208, 18.132], [6.498, 10.022, 15.55], [1.441, 5.903, 23.703], [9.676, 8.831, 17.857], [6.684, 3.053, 21.698], [9.009, 3.503, 17.617], [5.401, 7.355, 12.939], [5.886, 0.473, 13.871], [5.52, 8.273, 15.521], [1.948, 5.442, 16.079], [6.688, 1.389, 18.176], [3.275, 10.3, 14.971], [8.176, 0.579, 16.248], [5.945, 10.404, 11.32], [10.224, 9.838, 15.342], [8.234, 9.522, 12.018], [6.642, 6.768, 15.19], [4.68, 0.27, 16.207], [9.45, 8.227, 16.059], [8.31, 0.321, 18.474]]}, "structure_after_r2SCAN": {"cell_angstrom": [10.5, 10.5, 29.0], "elements": "O O Si O Si Si Si O O O O Si O O O O O O O Si O Si O Si O Si Si O O Si O Si O O O O O Si O O Si O Si Si O O Si O O O O Si Si O O O Si O Si O O O O O O O O Si O Si Si O Hf O O Hf O Hf O O Hf O Hf O O O O O Hf Hf O O Hf O O O O Hf O O Hf O O O O O O O Hf Hf O O O O Hf O Hf O Hf Hf O O Hf Hf Hf O O Hf O O Hf O Hf O O O O Hf O Hf O O O O O O O O O Nb O O O O Nb O Nb Nb", "tags": "01110001101101101001010101101101101111000100010111111011000110001001110122111111122221211221121121211211112212212122222112221121222221112211212111111111111111", "positions_angstrom": [[1.367, 3.552, 9.323], [1.233, 5.297, 10.955], [6.95, 4.763, 9.779], [4.369, 1.906, 11.84], [2.68, 0.043, 7.528], [1.785, 3.06, 7.827], [7.221, 2.867, 6.212], [2.353, 0.095, 11.219], [1.26, 7.925, 11.621], [1.906, 1.447, 7.76], [6.84, 7.899, 10.989], [5.846, 1.356, 12.292], [5.672, 4.278, 8.915], [1.958, 10.347, 16.049], [3.155, 8.859, 13.564], [3.459, 10.0, 8.874], [0.719, 3.973, 17.504], [0.466, 3.497, 6.902], [2.461, 7.602, 8.854], [10.03, 3.788, 16.4], [6.526, 1.433, 5.811], [0.492, 6.059, 14.886], [8.234, 2.994, 7.564], [7.119, 9.494, 10.869], [9.153, 5.465, 6.834], [3.8, 7.823, 12.524], [6.593, 6.747, 12.092], [6.089, 9.77, 7.045], [7.109, 2.402, 12.172], [9.269, 0.273, 12.273], [8.081, 5.749, 9.152], [1.13, 9.482, 11.146], [9.861, 3.532, 11.415], [5.876, 3.805, 6.425], [7.677, 9.022, 15.117], [8.013, 6.862, 16.095], [6.42, 5.417, 11.187], [0.91, 3.711, 10.874], [10.291, 7.312, 8.147], [7.688, 7.738, 7.622], [4.943, 3.433, 7.736], [10.01, 6.964, 17.699], [8.811, 6.591, 7.955], [9.366, 3.856, 6.682], [3.839, 0.305, 6.38], [3.904, 8.382, 11.003], [5.399, 0.698, 6.777], [1.835, 2.678, 11.737], [3.082, 6.384, 12.484], [9.018, 1.153, 13.603], [0.687, 5.858, 13.318], [1.521, 6.389, 12.076], [8.452, 2.686, 11.216], [5.242, 8.067, 8.835], [7.741, 3.4, 10.007], [10.246, 2.398, 15.567], [3.756, 8.474, 9.406], [8.5, 3.417, 5.292], [6.584, 8.789, 8.212], [-0.048, 7.601, 14.96], [9.896, 4.938, 15.288], [1.533, 9.385, 7.232], [3.312, 3.668, 7.525], [7.314, 9.8, 9.261], [7.44, 6.542, 13.448], [0.505, 9.265, 9.624], [5.182, 1.82, 7.967], [9.413, 1.075, 15.177], [9.054, 1.206, 10.961], [2.819, 1.429, 12.076], [1.046, 8.33, 8.41], [0.214, 10.135, 12.291], [8.26, 10.336, 22.011], [4.762, 1.271, 23.538], [2.763, 1.07, 13.676], [1.444, 0.788, 18.183], [1.061, 9.991, 19.742], [4.791, 6.098, 18.176], [8.162, 10.129, 19.837], [4.937, 10.093, 19.892], [10.07, 3.388, 19.34], [10.008, 6.204, 21.73], [1.256, 5.084, 22.015], [3.01, 0.948, 21.727], [3.009, 6.195, 21.72], [8.253, 7.49, 19.641], [10.01, 0.953, 21.719], [4.796, 4.85, 19.908], [1.544, 5.979, 17.92], [6.51, 7.671, 23.112], [1.258, 1.27, 23.54], [3.125, 7.296, 17.814], [4.709, 0.877, 18.302], [1.256, 3.712, 23.49], [3.209, 4.774, 17.957], [9.968, 1.507, 18.04], [4.755, 3.713, 23.493], [8.072, 6.025, 18.102], [3.008, 3.669, 21.533], [6.46, 7.331, 17.936], [6.496, 3.472, 19.445], [8.257, 6.523, 23.546], [3.103, 10.044, 18.22], [1.19, 4.8, 19.811], [1.271, 7.43, 19.518], [1.261, 2.218, 19.671], [10.009, 8.926, 21.533], [6.509, 8.925, 21.529], [6.492, 8.68, 19.42], [10.01, 7.674, 23.118], [4.759, 6.522, 23.535], [4.772, 7.528, 19.728], [10.01, 3.677, 21.532], [8.279, 2.249, 19.704], [3.01, 7.668, 23.108], [3.009, 8.921, 21.524], [10.011, 2.42, 23.113], [6.511, 0.952, 21.722], [6.51, 2.418, 23.117], [2.978, 3.439, 19.419], [5.314, 6.192, 15.861], [8.261, 1.27, 23.539], [1.259, 10.335, 22.011], [3.01, 2.418, 23.118], [10.03, 8.434, 19.454], [4.736, 2.347, 19.703], [8.259, 8.965, 23.485], [3.014, 8.529, 19.455], [4.759, 8.963, 23.482], [8.261, 3.712, 23.487], [4.759, 5.08, 22.014], [6.51, 6.2, 21.723], [8.26, 5.087, 22.017], [3.007, 2.013, 17.906], [6.546, 10.051, 17.744], [8.338, 4.813, 19.838], [1.262, 8.964, 23.484], [4.761, 10.334, 22.011], [6.409, 4.798, 17.959], [6.37, 10.536, 15.566], [1.262, 6.522, 23.541], [9.405, 9.46, 17.771], [6.504, 3.673, 21.536], [8.832, 3.994, 17.487], [5.31, 7.385, 12.98], [5.841, 0.814, 13.814], [5.165, 8.892, 15.264], [1.694, 5.995, 15.91], [6.537, 1.96, 18.014], [3.317, 10.268, 14.933], [8.07, 1.095, 16.123], [5.999, 10.556, 11.316], [10.035, 10.118, 15.387], [8.257, 9.565, 12.017], [6.372, 7.305, 14.997], [4.548, 0.708, 16.156], [9.285, 8.447, 16.09], [8.164, 0.877, 18.332]]}, "run_times": ["melt and quench of 2 cells with the learned potential PET-MAD, 64 runs (158 atoms): 1,985 to 5,702 s each on 4 vCPUs (AMD EPYC, Intel Xeon).", "r²SCAN relaxation, 128 runs (158 atoms): 85 to 743 s each on 16 vCPUs (AMD EPYC, Intel Xeon).", "HSE06 single point, 4 runs (158 atoms): 402 to 542 s each on 16 vCPUs (AMD EPYC)."]}